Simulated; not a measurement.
{"formula": "TiO2", "space_group": "P4_2/mnm", "property": "point defect", "of": {"defect": "O vacancy"}, "method": {"name": "r²SCAN supercell at one k-point, searched from several starting structures in PBEsol, corrected for its size, and set against HSE06's band edges, with the energies of the states that are stable or nearly so from a larger supercell of 192 atoms", "program": "VASP 6.6.1, with our DFT code for the band edges and the permittivity, and pydefect 0.10.1 for the correction", "known_error": "Seven anion vacancies' levels were 0.6 eV from measured ones on average; formation energies were 0.5 eV off for Schottky and Frenkel pairs, nearly all in halides, and a like calculation of neutral oxygen vacancies was 0.8 eV off; those tests had no larger supercell."}, "notes": ["In such a compound of Ti, HSE06's gap may be too wide as well as too narrow, and the levels' depths err with it. The edges' error also passes into the formation energies of charged states, and of those with a shallow or localised carrier.", "The remaining notes are on the crystal's structure and ground state.", "A real form can lie above another if it is made at high pressure or temperature. DFT can also misrank two forms, as r²SCAN puts rutile above anatase, and hcp Co above bcc.", "The gap in r²SCAN is typically 20 to 30% too narrow, by our tests."], "caution": "Some of these results are doubtful; see the notes after them.", "values": {"host_band_gap_eV": 3.38, "stable_charges": [2, 1, 0], "further_charges_may_be_stable": true, "transition_levels": [{"charges": "+2/+1", "above_valence_band_eV": 3.16, "below_conduction_band_eV": 0.22, "kind": "electron localised at the defect"}, {"charges": "+1/0", "above_valence_band_eV": null, "below_conduction_band_eV": null}], "formation_energy_with_fermi_level_at_valence_band_top_eV": {"+2": -4.43, "+1": -1.27, "0": null}, "formation_energy_with_fermi_level_in_mid_gap_eV": -1.05, "growth_for_these_energies": {"favours_the_defect": "most", "chemical_potentials_from_elements_at_0_K_eV": {"O": -3.72}, "in_equilibrium_with": ["solid Ti₈O₁₅ from the Materials Project"]}, "opposite_growth": {"chemical_potentials_from_elements_at_0_K_eV": {"O": -1.1}, "in_equilibrium_with": ["O₂ gas at 1000 K and 1 bar"], "adds_to_formation_energy_eV": 2.62}, "unpaired_electrons": {"+2": 0, "+1": 1}, "capture_of_a_carrier": {"charge_before": 1, "captures": "hole", "zero_phonon_line_eV": 3.16, "relaxation_energy_eV": 0.65, "mean_phonon_energy_meV": 81, "huang_rhys_factor": 8.0, "classical_barrier_to_nonradiative_capture_eV": 2.44, "emission_peak_if_radiative_eV": 2.52, "emission_width_at_300_K_eV": 0.56}}, "structure": {"cell": {"a": 4.597, "c": 2.954}, "sites": [["Ti", "2a", 0, 0, 0], ["O", "4f", 0.3046, 0.3046, 0]], "relaxed_in": "r²SCAN", "starting_structure": "a measured one from the Crystallography Open Database"}, "ground_state": {"method": "r²SCAN", "program": "our DFT code", "energy_above_hull_meV_per_atom": 14, "magnetic_order": "none"}, "notes_on_the_results": {"notes": ["Charges from +2 to 0 were calculated, in a supercell of 78 atoms whose images lie 9.7 Å apart. There, at one mean-value k-point, away from Γ, VASP relaxed five defect structures with PBEsol, and then, with r²SCAN, the best at each charge that the defect held. A relaxation stops, often at its first step in the second functional, once it is predicted to gain under 4 meV more in the first or 8 meV in the second, and that gain is counted. One that runs out of steps may have up to 50 meV left. The size correction (after Kumagai and Oba) uses a static permittivity of over 200.", "Aligned by the mean electrostatic potential, HSE06's valence-band top lies 0.62 eV below r²SCAN's, and its conduction-band bottom 0.57 eV above r²SCAN's, whose gap is 2.19 eV with the supercell's settings. Unless it is said below, a deep level stays put while those edges move, so its depth changes by that edge's shift.", "With r²SCAN, VASP also relaxed the states that are stable or nearly so in a larger supercell, of 192 atoms whose images lie 13.0 Å apart, and corrected them likewise. That changed their energies by +0.05 eV at +2 and +0.11 eV at +1 with the electron trapped. The results include those changes, while the structures, the relaxation that follows a capture and any other state's energy are the first cell's. Counting from the valence-band top, the first cell alone gave (+2/+1) at 3.10 eV; (+1/0) not settled.", "At the level (+2/+1) the electron is localised on a single Ti (one with 6 O neighbours). Its energy is taken from the orbital that it fills, in the distorted cell with that orbital empty, since r²SCAN would spread it out, and moves with the conduction-band bottom from r²SCAN to HSE06. The level (+1/0) isn't given: a further electron may well be held like the one before it, but this method can't show how deeply. It isn't known whether the defect can turn negative.", "At a charge of +2, its 3 nearest Ti (at first 1.95 to 1.98 Å away) move about 0.3 Å outwards. At a charge of +1 the defect has the localised electron. 53% of its orbital is on one Ti, with 28% in all on two more Ti nearby. The first Ti's 6 bonds to O, of 1.87 to 2.04 Å, lengthen by between 0.00 and 0.11 Å. Farther out, one Ti at 2.85 Å moves most, by 0.12 Å.", "At a charge of +1 the defect can capture a hole from the valence-band top, which frees 3.16 eV. The atoms then move, by 1.4 amu^½ Å in mass-weighted distance, and give 0.65 eV to phonons, so the emission peaks at 2.52 eV. Of that relaxation, 0.27 eV is the correction for the cell's size, mostly for the ions' polarisation beyond it. The motion and its forces are only those within the cell. By the forces that set off that motion, the phonons' mean energy is 81 meV, and so the Huang–Rhys factor is 8.0. That makes the band 0.54 eV wide at half its height in the cold, and 0.56 eV at 300 K. The two states' parabolas cross 2.4 eV up, which is the classical barrier to capture without light. Any error in HSE06's gap passes into these energies. Stiff modes rule the phonons' mean energy, so the Huang–Rhys factor is a lower bound. In our tests in GaN, this method's emission peaks were 0.15 to 0.9 eV too low.", "These numbers aren't settled, and are only for information. With the Fermi level at the valence-band top, the formation energy came out at 2.11 eV or less at a charge of 0. A bound isn't a run's energy, but that of the next charge with a weakly bound carrier added.", "O₂ is taken as no richer than at 1000 K and 1 bar, and all else is at 0 K. With the Fermi level less than 2.22 eV above the valence-band top its energy is below zero, so it would form until it had pushed the Fermi level back.", "The remaining notes are on the crystal's structure and ground state.", "The crystal lies 14 meV per atom above another structure of this formula, a measured one (COD 7206075) in space group I4_1/amd."]}, "run_times": {"this_property": ["Our DFT code, r²SCAN single point (6 atoms, 144 k-points): 5 s on 4 vCPUs (AMD EPYC).", "Our DFT code, HSE06 single point with band energies (6 atoms, 200 k-points, bands at 3 k-points): 17 s on 16 vCPUs (AMD EPYC).", "Our DFT code, r²SCAN single point with band energies (6 atoms, 490 k-points, bands at 4 k-points): 9 s on 4 vCPUs (Intel Xeon).", "Our DFT code, r²SCAN DFPT Γ-point phonons, permittivity and Born charges with their ground state (6 atoms, 216 k-points, 216-point k-mesh for the density and further k-points of its own for the field's response): 23 s on 4 vCPUs (AMD EPYC).", "Our DFT code, r²SCAN DFPT Γ-point phonons with their ground state (6 atoms, 882 k-points): 14 s on 16 vCPUs (AMD EPYC).", "pydefect, finite-size charge corrections, 12 runs: 2 to 3 s each on 4 vCPUs, summing to 28 s.", "Its runs, timed or not, include those on the perfect crystal, and any on an element, but not those behind its hull of competing phases."]}}